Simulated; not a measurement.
{"formula": "Rb2Sb2Te3S", "space_group": "P1", "property": "orbital make-up of the electronic states", "method": {"name": "r²SCAN+rVV10, with Löwdin's projections of the states", "program": "our DFT code", "known_error": "In our tests on 61 crystals, our DFT code and VASP agreed within 0.05 eV on a centre and 1 point on a share nine times in ten, but another choice of orbitals often changes a share by 10 to 60% of itself, and typically moves a centre by 0.1 eV, or by 0.3 for an early metal's d and 0.7 for a metal's p."}, "notes": ["Our DFT code projects the states on free atoms' orbitals, made orthogonal by Löwdin's method, and our own script averages over energy, so counts and shares are approximate.", "A shell's centre is the mean energy of the middle 80% of its filled states, over all its element's atoms, and its marks are the means around their 10% and 90% points. Its count includes its share of the bonds, so a formally empty shell has one too.", "Energies are from the valence-band top, and states are counted down to −17 eV. A shell may have gaps between its marks, so its centre is a mean and needn't be a level. Weight in a distant band can pull a mark far out, and the centre too.", "The shares of the highest filled and the lowest empty state are means over any states that are degenerate with them. Those within 0.3 eV can differ, since a flatter band nearby can outweigh that state.", "The rest of the states lies in shells that aren't named, such as most elements' outer s, or in no orbital, as between the atoms. Most metals' empty p shells aren't projected on, so their neighbours' counts and shares take in part of that weight.", "These states are calculated without spin–orbit coupling, which would split Rb 4p, Sb 5p and Te 5p.", "The remaining notes are on the crystal's structure and ground state.", "The gap in r²SCAN+rVV10 is typically 20 to 30% too narrow, by our tests.", "With spin–orbit coupling a gap in r²SCAN+rVV10 is usually too narrow, so it needn't be nearer the real one than the gap without."], "caution": "The crystal's structure or ground state is in some doubt; see the notes after the results.", "structure": {"cell": {"a": 6.523, "b": 6.91, "c": 7.511, "alpha": 105.6, "beta": 100.64, "gamma": 98.82}, "sites": [["Rb", "1a", 0, 0, 0], ["Rb", "1a", 0.3532, 0.7246, 0.5734], ["Sb", "1a", 0.5572, 0.4106, 0.922], ["Sb", "1a", 0.7291, 0.255, 0.3995], ["Te", "1a", 0.3295, 0.1949, 0.4815], ["Te", "1a", 0.7887, 0.6414, 0.3378], ["Te", "1a", 0.9509, 0.4365, 0.81], ["S", "1a", 0.5123, 0.0899, -0.01]], "relaxed_in": "r²SCAN+rVV10", "starting_structure": "a calculated one from the Open Quantum Materials Database"}, "values": {"filled_shells": {"Rb 4p": {"electrons_per_atom": 6.0, "centre_eV": -10.85, "lower_mark_eV": -11.1, "upper_mark_eV": -10.5}, "Sb 5s": {"electrons_per_atom": 1.8, "centre_eV": -8.52, "lower_mark_eV": -12.3, "upper_mark_eV": -2.8}, "Sb 5p": {"electrons_per_atom": 2.7, "centre_eV": null, "lower_mark_eV": null, "upper_mark_eV": -1.2}, "Te 5s": {"electrons_per_atom": 1.8, "centre_eV": -10.2, "lower_mark_eV": -11.6, "upper_mark_eV": -6.8}, "Te 5p": {"electrons_per_atom": 4.6, "centre_eV": -1.54, "lower_mark_eV": -4.2, "upper_mark_eV": -0.3}, "S 3p": {"electrons_per_atom": 4.8, "centre_eV": -2.17, "lower_mark_eV": -4.7, "upper_mark_eV": -0.7}}, "shares_within_0.3_eV_of_the_valence_band_top_percent": {"Te 5p": 73, "S 3p": 9, "Sb 5s": 7, "Sb 5p": 7, "the rest": 3}, "shares_within_0.3_eV_of_the_conduction_band_bottom_percent": {"Sb 5p": 52, "Te 5p": 28, "Te 5s": 5, "Sb 5s": 4, "S 3p": 3, "the rest": 8}, "shares_of_the_highest_filled_state_percent": {"Te 5p": 72, "S 3p": 9, "Sb 5p": 8, "Sb 5s": 8, "the rest": 3}, "shares_of_the_lowest_empty_state_percent": {"Sb 5p": 51, "Te 5p": 28, "Sb 5s": 6, "Te 5s": 4, "S 3p": 3, "the rest": 8}}, "ground_state": {"method": "r²SCAN+rVV10", "program": "our DFT code", "energy_above_hull_meV_per_atom": 33, "magnetic_order": "none"}, "notes_on_the_results": {"notes": ["Part of Sb 5p lies far down, among the s bands, which pull its lower mark down to −8.7 eV, and can pull its centre too, which comes out at −3.22 eV, so neither is given as a value.", "The highest energy at which Rb 4p holds most of the states is −10.66 eV, with no empty range between that and the next filled states.", "The remaining notes are on the crystal's structure and ground state.", "The crystal's relaxation moved far from the starting structure."]}, "run_times": {"this_property": ["Our DFT code, r²SCAN+rVV10 single point with density of states (8 atoms, 4×4×4 k-mesh, 648-point k-mesh for the density of states): 2.0 min on 16 vCPUs (Intel Xeon)."]}}